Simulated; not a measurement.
{"formula": "Y2MgS4", "space_group": "Fd-3m", "property": "point defect", "of": {"defect": "Zr on Y's site"}, "method": {"name": "r²SCAN supercell at one k-point, searched from several starting structures in PBEsol, corrected for its size, and set against HSE06's band edges", "program": "VASP 6.6.1, with our DFT code for the band edges and the permittivity, and pydefect 0.10.1 for the correction"}, "notes": ["Charges from +1 to −1 were calculated, in a supercell of 56 atoms whose images lie 11.1 Å apart. There, at one mean-value k-point, away from Γ, VASP relaxed eight defect structures with PBEsol, and then, with r²SCAN, the best at each charge that the defect held. A relaxation stops, often at its first step in the second functional, once it is predicted to gain under 4 meV more in the first or 8 meV in the second, and that gain is counted. One that runs out of steps may have up to 50 meV left. The size correction (after Kumagai and Oba) uses a static permittivity of 11.8.", "Where Zr has a partly filled d or f shell, its levels are less sure, since r²SCAN misplaces such a shell.", "The remaining notes are on the crystal's structure and ground state.", "The gap in r²SCAN is typically 20 to 30% too narrow, by our tests."], "caution": "Some of these results are doubtful; see the notes after them.", "structure": {"origin_choice": 2, "cell": {"a": 11.141}, "sites": [["Y", "16c", 0, 0, 0], ["Mg", "8b", 0.375, 0.375, 0.375], ["S", "32e", 0.2456, 0.2456, 0.2456]], "relaxed_in": "r²SCAN", "starting_structure": "a calculated one from the Materials Project"}, "values": {"host_band_gap_eV": 2.78, "stable_charges": [1, 0], "further_charges_may_be_stable": true, "transition_levels": [{"charges": "+1/0", "above_valence_band_eV": 2.21, "below_conduction_band_eV": 0.57, "kind": "electron localised at the defect"}], "formation_energy_with_fermi_level_at_valence_band_top_eV": {"+1": -2.0, "0": 0.22, "-1": 3.61}, "formation_energy_with_fermi_level_in_mid_gap_eV": -0.61, "growth_for_these_energies": {"favours_the_defect": "most", "chemical_potentials_from_elements_at_0_K_eV": {"Zr": -2.34, "Y": -3.7}, "in_equilibrium_with": ["the phases into which the crystal would decompose, in its place", "solid Y₂S₃ (structure by analogy)", "solid Zr₂S₃ (structure by analogy)"]}, "unpaired_electrons": {"+1": 0, "0": 1}, "capture_of_a_carrier": {"charge_before": 0, "captures": "hole", "zero_phonon_line_eV": 2.21, "relaxation_energy_eV": 0.36, "mean_phonon_energy_meV": 38, "huang_rhys_factor": 9.6, "classical_barrier_to_nonradiative_capture_eV": 2.36, "emission_peak_if_radiative_eV": 1.85, "emission_width_at_300_K_eV": 0.35}}, "ground_state": {"method": "r²SCAN", "program": "our DFT code", "energy_above_hull_meV_per_atom": 11, "magnetic_order": "none"}, "notes_on_the_results": {"notes": ["Aligned by the mean electrostatic potential, HSE06's valence-band top lies 0.40 eV below r²SCAN's, and its conduction-band bottom 0.10 eV above r²SCAN's, whose gap is 2.28 eV with the supercell's settings. Unless it is said below, a deep level stays put while those edges move, so its depth changes by that edge's shift.", "At the level (+1/0) the electron is localised on a single Zr (one with 6 S neighbours). Its energy is taken from the orbital that it fills, in the distorted cell with that orbital empty, since r²SCAN would spread it out, and moves with the conduction-band bottom from r²SCAN to HSE06. It isn't known whether the defect can turn negative, since no starting structure put a second electron into the first one's distortion.", "At a charge of +1, it has 6 S at 2.60 Å, where Y had 6 S at 2.74 Å. At a charge of 0 the defect has the localised electron. 68% of its orbital is on one Zr. The Zr's 6 bonds to S, of 2.60 Å, lengthen by 0.04 Å.", "These energies put the crystal 11 meV per atom above its competing phases of other formulas, which is within the functional's error, so it is taken as level with them, which narrows the chemical potentials' range or fixes them.", "At a charge of 0 the defect can capture a hole from the valence-band top, which frees 2.21 eV. The atoms then move, by 1.3 amu^½ Å in mass-weighted distance, and give 0.36 eV to phonons, so the emission peaks at 1.85 eV. Of that relaxation, 0.19 eV is the correction for the cell's size, mostly for the ions' polarisation beyond it. The motion and its forces are only those within the cell. By the forces that set off that motion, the phonons' mean energy is 38 meV, and so the Huang–Rhys factor is 9.6. That makes the band 0.28 eV wide at half its height in the cold, and 0.35 eV at 300 K. The two states' parabolas cross 2.4 eV up, which is the classical barrier to capture without light. Any error in HSE06's gap passes into these energies. Stiff modes rule the phonons' mean energy, so the Huang–Rhys factor is a lower bound. This isn't the light of a transition within Zr's own d or f shells, which wasn't calculated. In our tests in GaN, this method's emission peaks were 0.15 to 0.9 eV too low.", "With the Fermi level less than 2.00 eV above the valence-band top its energy is below zero, so it would form until it had pushed the Fermi level back.", "Only the nearest neighbours are listed, so longer bonds may be left out. HSE06 often makes so wide a gap too narrow, by a few tenths of an eV or, in the widest, by over 2 eV, so levels may lie further from one edge or both than is given, and one just inside the true gap may be missed. The edges' error also passes into the formation energies of charged states, and of those with a shallow or localised carrier."], "on_the_method": {"known_error": "Twenty donors' levels were 0.15 eV from measured ones on average, but the seven deeper than 0.1 eV were 0.4 off and the worst 1.4; formation energies were 0.5 eV off for Schottky and Frenkel pairs, nearly all in halides, and a like calculation of neutral oxygen vacancies was 0.8 eV off."}}, "run_times": {"this_property": ["Our DFT code, r²SCAN single point (14 atoms, 3×3×3 k-mesh): 5 s on 4 vCPUs (Intel Xeon).", "Our DFT code, HSE06 single point (14 atoms, 3×3×3 k-mesh): 12 s on 16 vCPUs (AMD EPYC).", "Our DFT code, r²SCAN single point with band energies (14 atoms, 4×4×4 k-mesh, bands at 4 k-points): 7 s on 4 vCPUs (Intel Xeon).", "Our DFT code, r²SCAN DFPT Γ-point phonons, permittivity and Born charges with their ground state (14 atoms, 4×4×4 k-mesh, further k-points of its own for the field's response): 35 s on 16 vCPUs (AMD EPYC).", "pydefect, finite-size charge corrections, 14 runs: 2 to 5 s each on 4 vCPUs (AMD EPYC), summing to 44 s.", "Its runs, timed or not, include those on the perfect crystal, and any on an element, but not those behind its hull of competing phases."]}}